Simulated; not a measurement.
{"formula": "ScZr5In3", "space_group": "P6_3/mcm", "property": "relaxed structure and formation energy", "method": {"name": "r²SCAN", "program": "dft", "known_error": "On alloys and other crystals with few anions or none in our tests, it missed measured formation enthalpies by 0.05 eV per atom and volumes by 1.5% on average. Its competing phases and elements may have used any of our builds. Put on one zero, their energies agreed within 0.13 meV per atom in nine of ten, but about one magnetic run in fifty ended in another state."}, "notes": ["A learned potential took the relaxation's first steps, and DFT finished it. No distortion of lower symmetry was looked for, except any that an order of spins or orbitals brings, so the crystal may be unstable against one.", "The hull is built from a list of measured and predicted phases of these elements, in the same method. Most of those were relaxed by a learned potential and then loosely by DFT, which in a few left the potential's cell as it was.", "In our tests the cohesive energies of 22 transition metals missed by 0.4 eV per atom on average, and a compound carries its elements' errors in proportion.", "The states at the Fermi level are averaged over about 0.1 eV.", "A label such as Zr1 counts that element's sites, in the structure's order.", "The formation energy is relative to hcp Sc (ferromagnetic in r²SCAN, unlike the real metal; the moments lower that metal by about 40 meV per Sc atom), ω-Zr (lower in r²SCAN than its usual form) and tetragonal In.", "Our list of phases has no other structure of this formula, so none was compared.", "r²SCAN can give a metal moments that are too large, or that the real one lacks, and can choose the wrong order."], "values": {"formation_energy_eV_per_atom": -0.348, "energy_above_hull_meV_per_atom": 25, "cohesive_energy_eV_per_atom": 4.76, "band_gap_eV": 0.0, "states_at_fermi_level_per_eV_per_atom": 0.82, "unenhanced_sommerfeld_coefficient_mJ_per_K2_per_mol_of_atoms": 1.93, "density_g_per_cm3": 6.94, "volume_Å3_per_atom": 22.49, "magnetic_order": "ferromagnetic", "kind_of_order_is_decided_in_this_method": true, "net_moment_μB_per_formula_unit": 1.19, "dimensions_of_bonding": 3, "is_polar": false, "nearest_neighbours_Å": {"Zr–In": 2.91, "Sc–Sc": 3.04, "Zr–Zr": 3.04}, "neighbours": {"Sc": "2 Sc at 3.04 Å, 6 In at 3.28 Å and 6 Zr at 3.32 Å", "Zr1": "8 Zr (2 at 3.04 and 6 at 3.28 Å) and 6 In at 3.30 Å", "Zr2": "5 In (1 at 2.91, 2 at 2.93 and 2 at 3.04 Å), 4 Zr at 3.28 Å and 2 Sc at 3.32 Å", "In": "9 Zr at 2.91 to 3.30 Å and 2 Sc at 3.28 Å"}, "lowest_mixture_of_other_formulas": [{"formula": "Zr3In", "space_group": "Pm-3m", "share_of_atoms": 0.556, "formation_energy_eV_per_atom": -0.298, "structure_is_from": "the Materials Project"}, {"formula": "ScIn", "space_group": "P4/mmm", "share_of_atoms": 0.222, "formation_energy_eV_per_atom": -0.556, "structure_is_from": "the Materials Project"}, {"formula": "Zr5In3", "space_group": "I4/mcm", "share_of_atoms": 0.222, "formation_energy_eV_per_atom": -0.375, "structure_is_by_analogy": true}], "energy_above_that_mixture_meV_per_atom": 25}, "structure": {"cell": {"a": 8.773, "c": 6.075}, "sites": [["Sc", "2b", 0, 0, 0], ["Zr", "4d", "1/3", "2/3", 0], ["Zr", "6g", 0.337, 0, 0.25], ["In", "6g", 0.6689, 0, 0.25]], "relaxed_in": "r²SCAN", "before_relaxation": {"source": "a calculated one from the Alexandria database", "space_group": "P6_3/mcm", "cell": {"a": 8.786, "c": 6.091}, "sites": [["Sc", "2b", 0, 0, 0], ["Zr", "4d", "1/3", "2/3", 0], ["Zr", "6g", 0.3443, 0, 0.25], ["In", "6g", 0.6759, 0, 0.25]]}}, "run_times": {"relaxation_and_ground_state": ["The learned potential PET-MAD, first guess at the structure, which DFT may not use (18 atoms): 15 s on 4 vCPUs (Intel Xeon).", "r²SCAN single point, 3 runs (18 atoms): from 14 s (96 k-points, light settings) to 28 s (96 k-points, spin-polarised, light settings) on 4 vCPUs (AMD EPYC), summing to 64 s.", "r²SCAN single point, 5 runs (spin-polarised): from 24 s (18 atoms, 288 k-points) to 1.7 min (36 atoms, 144 k-points) on 16 vCPUs, summing to 4.5 min.", "r²SCAN relaxation (18 atoms, 150 k-points, spin-polarised, 4 steps): 24 s on 16 vCPUs (AMD EPYC).", "r²SCAN single point, 2 runs (spin-polarised, light settings): 67 s (18 atoms, 96 k-points) and 2.7 min (36 atoms, 48 k-points) on 16 vCPUs.", "r²SCAN single point with band energies (18 atoms, 288 k-points, bands at 78 k-points, spin-polarised): 43 s on 16 vCPUs (AMD EPYC).", "Together these used 2.6 vCPU-hours."]}}